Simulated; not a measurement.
{"formula": "ZnFe2O4", "space_group": "Fd-3m", "property": "the optical frequencies, with the atoms that move in each", "method": {"name": "lattice dynamics at Γ, starting from the crystal as relaxed in BEEF-vdW", "program": "VASP 6.6.1", "run_in": "BEEF-vdW", "as_run": ["VASP calculated the vibrations at Γ from displacements in BEEF-vdW, for the relaxed crystal, in its magnetic order and averaged over that order's domains."], "in_general": "The harmonic frequencies at the zone centre of the primitive cell are calculated in the ground state's own method and magnetic order, for a metal or an insulator. They leave out the longitudinal shift, anharmonicity and the rest of the zone, so they can't show that a crystal is stable. Against 15 or more crystals' measurements, r²SCAN's and HSE06's highest frequency was typically 2 or 3% off, more if soft. Our DFT code gives the force constants, or VASP the forces on displaced atoms, from which our own scripts take them. The scripts impose the crystal's symmetry and the acoustic sum rule, and find the modes."}, "notes": ["VASP calculated the vibrations at Γ from displacements in BEEF-vdW, for the relaxed crystal, in its magnetic order and averaged over that order's domains."], "structure": {"origin_choice": 2, "cell": {"a": 8.547}, "sites": [["Zn", "8a", 0.125, 0.125, 0.125], ["Fe", "16d", 0.5, 0.5, 0.5], ["O", "32e", 0.2607, 0.2607, 0.2607]], "relaxed_in": "BEEF-vdW", "starting_structure": "a measured one from the Crystallography Open Database"}, "values": {"lowest_optical_vibration_at_Γ_in_cm⁻¹": 79, "highest_vibration_at_Γ_without_the_longitudinal_shift_in_cm⁻¹": 593}, "notes_on_the_results": {"notes": ["Optical vibrations at Γ in cm⁻¹, each with the element that has the largest share of its kinetic energy: 79 (×3, 99% Fe), 141 (×3, 47% Zn), 161 (×3, 94% Zn), 167 (×2, 100% Fe), 253 (×3, 59% O), 257 (×3, 100% O), 302 (×3, 67% Fe), 304 (×2, 100% O), 304 (×3, 99% O), 361 (94% Fe), 369 (×3, 94% O), 434 (×2, 100% O), 458 (×3, 86% O), 496 (×3, 99% O), 578 (94% O), 593 (100% O). In a polar crystal these are the transverse frequencies.", "Each element's frequency in cm⁻¹, if one of its atoms moved in every primitive cell, all in step, with the other atoms held, as a root mean square over sites and directions: Zn 179, Fe 217 and O 385. The root mean square of all the frequencies at Γ, with the three acoustic ones as zero, is 320 cm⁻¹."]}, "run_times": {"this_calculation": ["VASP, BEEF-vdW forces in one displaced cell for Γ phonons, 14 runs (28 atoms, 108 k-points, spin-polarised): 20 to 47 min each on 16 vCPUs, summing to 8.5 h."]}}